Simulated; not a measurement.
{"formula": "CsPbCl3", "space_group": "Pm-3m", "property": "refractive index and optical absorption", "method": {"name": "r²SCAN+rVV10 by independent particles, moved to HSE06's gap, without excitons, local fields, phonons or spin–orbit coupling", "program": "dft", "known_error": "In our tests on 54 crystals with direct gaps over 1.2 eV, it missed the refractive index measured below the gap by 3% on average, while Abbe numbers were about a quarter too high, and absorption near the edge was often only half the measured."}, "notes": ["The onsets share the error of HSE06's gap. In our tests on 56 compounds of Tl, Pb or Bi, HSE06 without spin–orbit coupling missed the measured gap by 0.5 eV on average, and was usually too wide.", "If this is a halide perovskite, its gap with the coupling is far too narrow: in our tests by 0.5 eV with germanium, and in static cubic cells by 1.1 to 2.1 with tin and 1.5 with lead.", "The remaining notes are on the crystal's structure and ground state.", "A real form can lie above another if it is made at high pressure or temperature. DFT can also misrank two forms, as r²SCAN puts rutile above anatase, and hcp Co above bcc.", "Without spin–orbit coupling, the gap in r²SCAN+rVV10 of a halide of Tl or Pb is typically about 10% too narrow.", "With spin–orbit coupling a gap in r²SCAN+rVV10 is usually too narrow, so it needn't be nearer the real one than the gap without."], "caution": "Some of these results are doubtful; see the notes after them.", "values": {"refractive_index_at_long_wavelengths": 1.93, "electronic_permittivity": 3.71, "refractive_index_at_589_nm": 2.04, "abbe_number": null, "onset_of_direct_absorption_at_1_per_μm_eV": 2.68, "onset_above_band_gap_eV": 0.03, "onset_of_direct_absorption_at_10_per_μm_eV": 3.56, "direct_absorption_at_589_nm_per_μm": 0, "efficiency_of_an_ideal_solar_cell_0.5_μm_thick_by_direct_absorption_percent": 8.9}, "structure": {"cell": {"a": 5.627}, "sites": [["Cs", "1a", 0, 0, 0], ["Pb", "1b", 0.5, 0.5, 0.5], ["Cl", "3c", 0, 0.5, 0.5]], "relaxed_in": "r²SCAN+rVV10", "starting_structure": "a calculated one from the Materials Project"}, "ground_state": {"method": "r²SCAN+rVV10", "program": "dft", "energy_above_hull_meV_per_atom": 27, "magnetic_order": "none"}, "notes_on_the_results": {"notes": ["Every transition is moved up by 0.34 eV, which makes the least direct gap 2.65 eV, as in HSE06. That is also its band gap.", "The transition across r²SCAN+rVV10's least direct gap, at R, is allowed: its Kane energy 2|p|²/m is 9.85 eV, as a mean over polarisations. That is summed over the 3 transitions within about 0.03 eV of the lowest.", "Up to 10 eV, the mean ε₂, smoothed, has peaks of 3.2 at 6.2 eV, 2.3 at 8.0 eV and 3.6 at 8.9 eV.", "The index rises by 0.1254 from 656 to 486 nm, for an Abbe number of 8.3, which doesn't count, since the crystal absorbs at or near those wavelengths.", "Sunlight (AM1.5G) offers 4.5 mA/cm² above the band gap of 2.65 eV, of which a film 500 nm thick on a mirror, with no reflection at its front, absorbs 4.1. With only the radiative loss of a perfect absorber with that gap, a film's efficiency would be 8.9%.", "Spin–orbit coupling, which is left out, narrows the least direct gap by 1.29 eV, and may move the onsets by as much. The absorption at 589 nm could then be much stronger. A solar cell's efficiency could be far from this one.", "The remaining notes are on the crystal's structure and ground state.", "Another structure of this formula, one built by analogy with a form of CsPbBr₃, in space group Pnma, lies 17 meV per atom below the crystal."]}, "run_times": {"this_property": ["HSE06 single point (5 atoms, 54 k-points): 7 s on 16 vCPUs (AMD EPYC).", "r²SCAN+rVV10 single point with independent-particle optics, 2 runs (5 atoms, 5×5×5 k-mesh): 8 s (1 k-point for the optics, 11 empty bands) and 25 s (31 empty bands) on 4 vCPUs (AMD EPYC).", "Together these used 4.1 vCPU-minutes."]}}